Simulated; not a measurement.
{"formula": "Y6PdZn", "space_group": "I4/mmm", "property": "electric field gradients and quadrupole couplings", "method": {"name": "r²SCAN", "program": "our DFT code", "known_error": "In our tests on 74 crystals, none a known magnet or with a U, 83 quadrupole couplings lay typically 10% from the measured ones, but small ones can be far off, and in four salts with nearly degenerate d orbitals Fe's Mössbauer splittings were mostly 1.6 to 3 times too large."}, "notes": ["The gradients are for atoms at rest. Vzz is the tensor's principal value of largest size. A coupling is the size of eQVzz/h, for the isotope's tabulated quadrupole moment Q (Stone, IAEA, INDC(NDS)-0833, 2021). A site's number counts its element's sites in the structure's order.", "The gradient at Pd is what is left of large parts that cancel. In our repeats of gradients over 0.3 × 10²¹ V/m² that passed our other checks, our DFT code's and VASP's sizes differed by over a quarter at 3 of 36 sites of Pd and 12 of 55 of Pt.", "The remaining notes are on the crystal's structure and ground state.", "r²SCAN can give a metal moments that are too large, or that the real one lacks, and can choose the wrong order."], "caution": "Some of these results are doubtful; see the notes after them.", "values": {"sites": {"Y1": {"Vzz_1e21_V_per_m2": 1.86, "asymmetry": 0.28}, "Y2": {"Vzz_1e21_V_per_m2": -1.11, "asymmetry": 0.44}, "Pd": {"Vzz_1e21_V_per_m2": 2.5, "asymmetry": 0.03, "isotope": "105Pd", "quadrupole_coupling_size_MHz": 39.9, "highest_NQR_line_MHz": 12.0}, "Zn": {"Vzz_1e21_V_per_m2": -1.74, "asymmetry": 0.09, "Vzz_axis": "along c", "isotope": "67Zn", "quadrupole_coupling_size_MHz": 5.14, "highest_NQR_line_MHz": 1.54}}}, "structure": {"cell": {"a": 5.046, "c": 17.623}, "sites": [["Y", "4e", 0, 0, 0.2544], ["Y", "8g", 0, 0.5, 0.0976], ["Pd", "2a", 0, 0, 0], ["Zn", "2b", 0, 0, 0.5]], "relaxed_in": "r²SCAN", "starting_structure": "a calculated one from the Alexandria database"}, "ground_state": {"method": "r²SCAN", "program": "our DFT code", "energy_above_hull_meV_per_atom": 74, "magnetic_order": "antiferromagnetic"}, "notes_on_the_results": {"notes": ["At Y1, Y2 and Pd, a coarser mesh of k-points may change the gradient by up to a quarter, or by 0.04 × 10²¹ V/m² where it is small.", "The gradients are those of the magnetic state, whose order, uneven filling of the orbitals or slight distortion can give a site a gradient or an asymmetry that the structure's symmetry forbids. Where it makes a site's atoms differ, the largest is given. Vzz runs from −1.11 to +0.81 at Y2. An NQR line leaves out the hyperfine field of that order, which would split it.", "The remaining notes are on the crystal's structure and ground state.", "In its magnetic order, a distortion strains the crystal by up to 0.2% and shifts atoms by up to 0.04 Å, which is averaged out in the structure that is given."]}, "run_times": {"this_property": ["Our DFT code, r²SCAN single point with electric field gradients, 2 runs (32 atoms, spin-polarised): 2.9 min (72 k-points) and 2.9 min (120 k-points) on 16 vCPUs (AMD EPYC)."]}}